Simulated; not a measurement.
{"formula": "TaAsO4", "space_group": "P-1", "property": "large polarons", "method": {"name": "r²SCAN, by Fröhlich's model and Feynman's solution of it, from the band masses, the Born charges and the vibrations at Γ", "program": "dft", "known_error": "In our tests on six simple semiconductors and halides, the electrons' coupling lay within 20% of the value that follows from measurements in five (listed by Devreese, arXiv:cond-mat/0004497) and was half of it in CuCl (whose measured phonon we took from memory), and holes, edges of d or f bands and compounds of Pb, Bi or Po weren't tested."}, "notes": ["Spin–orbit coupling is left out. Where an edge is made of the levels of Ta or As, other than s levels, it can change that carrier's mass severalfold, and the other values change with the mass.", "Masses are in electron masses, at the polar phonons' energy from each band edge, and α is the Fröhlich coupling. The model leaves out short-range forces, which can trap a carrier whatever its α.", "Here k is in the reciprocal vectors of the cell that is given.", "The remaining notes are on the crystal's structure and ground state.", "In a wide-gap oxide of Ti, V, Nb, Ta, Mo or W, the gap in r²SCAN is typically 0 to 15% below the measured edge of absorption, by our tests."], "structure": {"cell": {"a": 5.475, "b": 7.587, "c": 8.067, "alpha": 102.44, "beta": 91.42, "gamma": 93.42}, "sites": [["Ta", "2i", 0.2328, 0.3364, 0.2002], ["Ta", "2i", 0.2464, 0.3317, 0.6786], ["As", "2i", 0.1294, 0.8633, 0.1376], ["As", "2i", 0.2981, 0.875, 0.6684], ["O", "2i", 0.0189, 0.916, 0.8129], ["O", "2i", 0.0654, 0.8124, 0.3346], ["O", "2i", 0.0695, 0.5477, 0.7512], ["O", "2i", 0.1518, 0.2775, 0.954], ["O", "2i", 0.2684, 0.3392, 0.4534], ["O", "2i", 0.3973, 0.1006, 0.6749], ["O", "2i", 0.4462, 0.5391, 0.2115], ["O", "2i", 0.4864, 0.1609, 0.1769]], "relaxed_in": "r²SCAN", "starting_structure": "a guess, made by putting other elements into another crystal's structure, and relaxing or resizing it with learned potentials"}, "values": {"electron_frohlich_coupling": 2.88, "electron_polaron_binding_meV": 228, "electron_polaron_mass_m_e": 3.6, "hole_frohlich_coupling": 3.58, "hole_polaron_binding_meV": 288, "hole_polaron_mass_m_e": 6.6, "mean_longitudinal_polar_phonon_meV": 76}, "ground_state": {"method": "r²SCAN", "program": "dft", "energy_above_hull_meV_per_atom": 24, "magnetic_order": "none"}, "notes_on_the_results": {"notes": ["ε∞ is 4.55 and ε₀ is 17.4, and 1/ε∞ − 1/ε₀, as a mean over directions, is 0.162. The longitudinal polar modes that screen most lie between 35 and 115 meV. One mean stands for them only roughly.", "Electrons, at the zone-boundary point k = (0, 0.5, −0.5): the conductivity mass is 1.9, and α uses ⟨√m⟩² = 1.7. Summed over the polar modes, α is 2.88, and with a mean phonon of 76 meV the length √(ħ/2mω) is 5.5 Å. The polaron is bound by 228 meV, and its mass is 3.6. So heavy a carrier, with so short a length, may really be a small polaron, which this model doesn't describe. Another valley at Γ, 0.12 eV further from the gap, is left out.", "Holes, at Γ: the conductivity mass is 2.6, and α uses ⟨√m⟩² = 2.6. Summed over the polar modes, α is 3.58, and with a mean phonon of 76 meV the length √(ħ/2mω) is 4.4 Å. The polaron is bound by 288 meV, and its mass is 6.6. With the band's anisotropy, the coupling adds to the polaron's mass, to first order, as α = 4.16 would in a round band. By direction and band, the masses run from about 1.3 to 8.8 or more, so one mass stands for them only roughly. So heavy a carrier, with so short a length, may really be a small polaron, which this model doesn't describe. The band is no ellipsoid, and by a rough estimate its warping could change the polaron's mass by a tenth to a fifth.", "Each band within 0.12 eV of an edge is calculated out to 0.4 Å⁻¹ from it, and interpolated smoothly between the calculated directions. The conductivity mass is from the carriers' mean squared speed in those bands, by Boltzmann's weights. Their kT is set to two fifths of the phonons' energy, so that a parabolic band's current would be carried at that energy.", "For the coupling and the range of masses, a band is taken as a parabola in each direction, which understates α and the polaron's mass where it flattens further out. Where it doesn't reach the phonons' energy, the parabola is fitted where it comes nearest to that, and is rough. In the coupling, a split-off band counts by its Boltzmann factor at 300 K, or is left out if it's over 0.04 eV away and flat in some direction. A polaron's mass is the conductivity mass times the factor that Feynman's whole solution gives for the ellipsoid that best fits its band."]}, "run_times": {"this_property": ["r²SCAN DFPT Γ-point phonons, permittivity and Born charges with their ground state (24 atoms, 36 k-points, further k-points of its own for the field's response): 62 s on 16 vCPUs (AMD EPYC).", "r²SCAN single point with band energies, 5 runs (24 atoms, 36 k-points): from 7 s (bands at 7 k-points) to 30 s (bands at 189 k-points) on 16 vCPUs, summing to 85 s.", "r²SCAN single point with band energies (24 atoms, 36 k-points, bands at 190 k-points): 2.0 min on 4 vCPUs (Intel Xeon).", "Together these used 47 vCPU-minutes."]}}